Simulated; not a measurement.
{"step": "CoF2* → CoF* + F*", "face": "Co(0001)", "about": "Part of a network of reactions for the thermal atomic layer deposition of Co on itself. The slab was cut from the crystal at rev-vdW-DF2's lattice (a = 2.478, c = 4.003 Å), and is 6.0 Å thick, with its lowest 50% of atoms held. It's a magnet in rev-vdW-DF2, with up to 1.7 μB on an atom, and the learned potentials that proposed its structures take no spin. In rev-vdW-DF2's tests of this slab with Cl, CO and an adatom, a finer k-mesh than the energies' moved an energy of adsorption by up to 0.02 eV (1.2%), a wider cell (where the site was the same) by 0.01 eV (0.7%), and more held layers by 0.02 eV (0.9%), where the percentages are of those energies' mean size. r²SCAN+rVV10 makes the clean slab a stronger magnet than rev-vdW-DF2 does (1.80 μB an atom against 1.67), and can stand apart on it: counted from CH₄ and H₂, it puts a C atom 0.67 eV higher, against at most 0.13 on the pure metals without spin.", "method": "Plane-wave PAW DFT in our DFT code. rev-vdW-DF2 made the structures and vibrations, from starts that learned potentials proposed, and r²SCAN+rVV10, optB88-vdW and RPBE are single points on those structures. optB88-vdW is close kin to rev-vdW-DF2, so their agreement shows little, and RPBE has no dispersion, so it binds large fragments too weakly. A star marks what is adsorbed. Each fragment is alone in its cell on a clean face, where a film that grows is crowded and rough. Energies are electronic, with no zero-point energy unless they say so. The slab is Co64, with its lowest 32 atoms held, in a cell of 0.85 nm² by 22.5 Å, with a dipole correction. Its k-mesh is 2×2 shifted for structures and 3×3 shifted for energies, which are extrapolated from a Gaussian smearing of 0.2 eV. Each energy had a search for lower electronic states. rev-vdW-DF2's also tested for a magnet, and the other methods have spin only where it found one. Wavenumbers are with the slab held still, so by the reduced mass the stretch of a bond to one of its atoms is too low, by up to about half where that atom is much the lighter. Reactants and products are each at their lowest found, and apart, from runs that aren't among those timed here. Atoms count as bonded within 1.22 times the sum of their covalent radii plus 0.1 Å, and hollows of different stacking aren't told apart.", "search": "The learned potential PET-MAD began 18 scans and 40 guesses with the bonds half made, and refined the lowest, which it also tried at 24 other places. Another learned potential climbed from 32 copies of the lowest tops. DFT tried 4 of the lowest paths, and a lower one may exist. Moves between sites and conformers are taken to be faster than the step. One calculator jumped between all these structures, which is the likely cause of any warning on its trajectory's energy.", "known_errors": ["Against 15 barriers of small molecules on Ru, Rh, Ir and NiAl, derived from measurements (three are those of functionals that match molecular beams, one of them RPBE), the mean absolute error was 0.41 eV (46% of the mean size) in rev-vdW-DF2, 0.50 (55%) in r²SCAN+rVV10, 0.35 (39%) in optB88-vdW and 0.16 (18%) in RPBE. On average rev-vdW-DF2 put the 7 from the gas 0.56 eV (77%) too low, the 5 splittings on the surface 0.29 eV (31%) too low and the 3 recombinations 0.28 eV (22%) too high. In rev-vdW-DF2, 29 differences between them of over 0.2 eV (0.87 on average) were 58% off, and 86% had the right sign. So rev-vdW-DF2 missed our pass mark (0.2 eV and 25%, with differences under 50% off and 85% right in sign). RPBE met it. Trends between faces are barely tested. No measured case had a halogen, a precursor or a large ligand, or was on Mo or a silicide.", "In all 26 whole reactions that were checked against tabulated enthalpies (of metal halides, carbonyls and RuO₄), all four methods put the way from the gaseous precursor to the film too far uphill, by a mean 1.6 to 1.9 eV a molecule (47% to 57% of the mean size). Their spread doesn't show this error, and how it's shared among the steps is unknown.", "A random 162 steps were searched again on PET-MAD alone, about three times as hard and from another seed. In rev-vdW-DF2 its top was over 0.1 eV lower (about 14% of a typical barrier) in 24, and that much higher in 11. Only 10 of the lower ones were converged saddles that lead to the products, and those were at most 0.5 eV lower.", "As a test of the program alone, VASP made r²SCAN+rVV10 single points on the same structures for 1099 steps of smaller fragments without spin. Its barriers differed from our DFT code's by a mean 0.004 eV (0.6% of their mean size), and by at most 0.03."], "outcome": "The top is a saddle that was converged on DFT's forces, with a negative curvature along its mode. DFT relaxations from its two sides gave the structures before and after it. Those could stop at 0.05 eV/Å, so either may be a shelf and no true minimum.", "top_above_the_reactants_eV": {"rev-vdW-DF2": 0.44, "r²SCAN+rVV10": 0.23, "optB88-vdW": 0.45, "RPBE": 0.27, "range": "0.22 eV, 63% of their mean size (0.22 eV without RPBE)"}, "reaction_energy_eV": {"rev-vdW-DF2": -0.02, "r²SCAN+rVV10": -0.26, "optB88-vdW": -0.01, "RPBE": -0.19, "range": "0.25 eV, 208% of their mean size (0.25 eV without RPBE)", "signs": "too near zero to tell"}, "rates": {"about": "By transition-state theory, at kT/h over the highest in free energy of the top and the two sides, with no tunnelling, diffusion or count of equivalent paths. Where two fragments meet, a constant is per site, and is to be multiplied by both coverages. The adsorbate's atoms vibrate harmonically on a rigid slab, with imaginary modes and those under 50 cm⁻¹ raised to that, which understates the entropy of what is loosely bound.", "°C": [200, 300, 400], "forward": {"rev-vdW-DF2_zero_point_change_to_the_top_eV": -0.03, "rev-vdW-DF2_prefactor_over_the_top_at_300_°C_per_s": "2.3e+13", "log10_rate_constant_per_s": {"rev-vdW-DF2": [8.9, 9.7, 10.3], "r²SCAN+rVV10": [11.2, 11.6, 11.9], "optB88-vdW": [8.8, 9.7, 10.2], "RPBE": [10.7, 11.2, 11.6], "range": [2.4, 1.9, 1.7], "range_without_RPBE": [2.4, 1.9, 1.7]}}, "backward": {"rev-vdW-DF2_zero_point_change_to_the_top_eV": -0.02, "rev-vdW-DF2_prefactor_over_the_top_at_300_°C_per_s": "6.5e+12", "log10_rate_constant_per_s": {"rev-vdW-DF2": [8.0, 8.9, 9.5], "r²SCAN+rVV10": [7.8, 8.7, 9.4], "optB88-vdW": [8.2, 9.0, 9.6], "RPBE": [8.1, 8.9, 9.5], "range": [0.4, 0.3, 0.2], "range_without_RPBE": [0.4, 0.3, 0.2]}}}, "in_rev-vdW-DF2": {"apart": {"CoF2*": "Co to 4 Co; F to 1 Co (×2)", "CoF*": "Co to 3 Co", "F*": "F to 3 Co"}, "along_the_path": {"before": {"eV_against_the_top_on_the_structures_mesh": -0.45, "parting_Co1–F2_Å": 1.84, "bonded": "Co to 4 Co; F to 1 Co (×2)"}, "top": {"eV_against_the_top_on_the_structures_mesh": 0.0, "parting_Co1–F2_Å": 2.25, "bonded": "Co to 3 Co; F to 2 Co"}, "after": {"eV_against_the_top_on_the_structures_mesh": -0.36, "parting_Co1–F2_Å": 3.87, "bonded": "Co to 3 Co; F to 3 Co"}}, "at_the_top": {"bonds_to_the_slab_Å": {"Co1–Co(s)": [2.26, 2.33, 2.37], "F2–Co(s)": [2.09, 2.1]}, "own_bonds_Å": {"Co1–F3": 1.75}, "bader_charge_e": -0.62, "bader_charges_e": {"Co1": 0.69, "F2": -0.69, "F3": -0.62}, "work_function_eV": {"clean": 5.21, "with_it": 6.15}, "d_band_centre_of_the_bonded_atoms_when_clean_eV": -1.39, "moment_of_the_cell_μB": {"clean": 106.89, "with_it": 109.4}, "largest_move_of_a_slab_atom_Å": 0.08, "wavenumbers_cm-1": "123i 54 67 83 132 148 184 310 644", "structure_Å": "Co1 0.00 0.00 1.80; F2 -1.09 1.96 1.66; F3 0.22 -0.65 3.41; Co(s) -1.17 -0.66 -0.02; Co(s) 0.16 1.58 0.04; Co(s) 1.38 -0.61 0.03; Co(s) -2.39 1.53 0.07"}}, "run_times": ["a search for a fragment's poses with the learned potential PET-MAD (67 atoms): 335 s on 16 vCPUs (Intel Xeon).", "a search for a step's saddles with the learned potential PET-MAD (67 atoms): 326 s on 16 vCPUs (AMD EPYC).", "rev-vdW-DF2 search for a saddle and its ends in our DFT code, with the learned potential PET-MAD choosing the steps, 2 runs (67 atoms): 1,673 to 2,388 s each on 16 vCPUs (AMD EPYC, Intel Xeon).", "rev-vdW-DF2 relaxation of a slab in our DFT code (64 atoms): 82 s on 16 vCPUs (Intel Xeon).", "rev-vdW-DF2 single point on a slab in our DFT code, with a search for lower electronic states, 3 runs (64 to 67 atoms): 138 to 294 s each on 16 vCPUs (Intel Xeon).", "r²SCAN+rVV10 single point on a slab in our DFT code, with a search for lower electronic states, 2 runs (64 to 67 atoms): 241 to 612 s each on 16 vCPUs (AMD EPYC, Intel Xeon).", "optB88-vdW single point on a slab in our DFT code, with a search for lower electronic states, 2 runs (64 to 67 atoms): 214 to 277 s each on 16 vCPUs (AMD EPYC, Intel Xeon).", "RPBE single point on a slab in our DFT code, with a search for lower electronic states, 2 runs (64 to 67 atoms): 124 to 151 s each on 16 vCPUs (AMD EPYC).", "searches for saddles and their ends with a learned potential, and not DFT (67 atoms): 20 s on one shared H100.", "rev-vdW-DF2 force constants of an adsorbate by finite differences in our DFT code (67 atoms): 646 s on 16 vCPUs (Intel Xeon)."]}